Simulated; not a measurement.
{"material": "amorphous Fe₈₇B₁₃", "nominal_atomic_percent": {"B": 13.0, "Fe": 87.0}, "how_its_cells_were_made": "The learned potential PET-OMat-S 1.0 cooled 4 melts of about 100 atoms (starting temperature 2300 to 2500 K) at 64 to 69 K/ps, with its pressure corrected to DFT's, to 45% of their starting temperature, and then to 300 K in a few ps. VASP, in r²SCAN at one k-point, with collinear spin from a ferromagnetic start, then relaxed each glass's atoms and volume at 0 K. So fast a quench leaves more disorder than a real glass has, and the composition may really crystallise or unmix.", "cell": "Number 3 of 4. One cell's values scatter about the glass's.", "atoms_in_the_cell": {"B": 14, "Fe": 90}, "structure": {"method": "A learned potential's quench, relaxed in r²SCAN by VASP.", "cubic_cell_side_angstrom": 10.502, "positions_angstrom": {"B": [[5.5, 1.26, 8.77], [8.23, 3.09, 8.82], [3.35, 7.83, 0.96], [8.66, 10.49, 3.69], [7.09, 10.38, 6.68], [2.63, 6.66, 2.15], [5.13, 5.19, 7.38], [1.57, 4.85, 9.01], [7.8, 2.48, 1.8], [3.01, 2.89, 5.93], [1.66, 6.42, 5.81], [2.38, 3.74, 10.23], [2.2, 0.87, 0.31], [1.44, 5.17, 4.71]], "Fe": [[8.65, 2.11, 3.84], [1.65, 0.36, 2.32], [3.59, 6.01, 3.91], [3.04, 8.61, 2.97], [7.66, 7.36, 5.24], [6.1, 3.22, 9.44], [8.46, 8.9, 7.17], [0.09, 6.38, 9.47], [1.58, 9.6, 4.92], [6.64, 9.8, 8.68], [9.04, 3.21, 0.32], [0.6, 4.52, 0.49], [6.88, 2.24, 5.67], [2.0, 2.91, 8.1], [0.53, 2.7, 2.37], [4.24, 7.12, 7.92], [5.42, 6.37, 5.69], [6.73, 6.86, 7.65], [1.9, 6.66, 7.89], [9.2, 6.92, 3.0], [7.75, 8.77, 2.87], [2.45, 8.32, 9.58], [4.01, 9.97, 4.98], [0.3, 7.81, 6.42], [0.74, 2.0, 6.22], [2.59, 3.68, 4.07], [0.69, 9.87, 0.36], [0.14, 8.56, 8.74], [8.8, 0.71, 5.89], [3.26, 5.05, 6.31], [3.24, 7.69, 5.58], [2.91, 0.97, 6.73], [9.47, 8.92, 4.83], [8.85, 4.27, 2.71], [5.23, 0.59, 6.78], [7.33, 1.57, 7.87], [5.16, 4.11, 5.22], [6.93, 4.25, 7.3], [6.68, 3.21, 3.43], [4.71, 6.31, 1.59], [3.67, 4.57, 8.67], [2.43, 9.1, 7.25], [5.37, 8.79, 1.79], [9.06, 6.1, 7.34], [4.66, 4.09, 2.83], [0.96, 7.33, 1.17], [9.97, 5.92, 5.08], [5.1, 8.13, 10.01], [6.79, 4.5, 1.18], [7.3, 9.47, 0.51], [5.6, 8.74, 6.51], [10.49, 9.18, 2.74], [1.64, 0.34, 8.83], [3.32, 9.85, 0.67], [7.82, 4.72, 5.06], [2.35, 1.41, 4.32], [0.65, 2.02, 0.04], [9.04, 3.33, 6.62], [9.16, 5.81, 0.83], [7.07, 7.0, 1.06], [0.84, 4.66, 6.77], [4.69, 2.86, 7.31], [4.37, 4.08, 0.41], [6.64, 10.21, 4.65], [9.86, 1.69, 8.31], [2.83, 6.06, 10.32], [5.35, 0.32, 0.16], [5.66, 5.78, 9.63], [9.35, 0.67, 1.6], [5.36, 8.07, 4.03], [4.1, 10.05, 8.68], [8.11, 7.67, 9.37], [5.59, 2.3, 1.43], [9.34, 8.32, 0.79], [0.02, 3.53, 4.55], [0.62, 5.32, 2.82], [0.04, 0.76, 4.14], [1.18, 7.35, 3.91], [10.14, 4.02, 8.78], [3.65, 1.96, 9.67], [4.43, 0.31, 2.68], [0.21, 10.22, 6.91], [4.68, 1.88, 4.55], [6.44, 5.88, 3.37], [7.99, 5.12, 9.36], [3.08, 2.25, 1.72], [9.11, 10.24, 9.5], [7.52, 1.42, 10.36], [6.96, 0.6, 2.4], [2.57, 4.64, 1.82]]}}, "density": {"method": "The volume that VASP's r²SCAN gave after the learned potential's quench.", "known_error": "Against 31 measured amorphous metals it was 3% high on average, and its root-mean-square error in a change was 9%.", "g_per_cm3": 7.42}}